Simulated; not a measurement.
{"formula": "Cr2AsN", "space_group": "Pmmn", "property": "electric field gradients and quadrupole couplings", "method": {"name": "r²SCAN", "program": "dft", "known_error": "In our tests on 74 crystals, none a known magnet or with a U, 83 quadrupole couplings lay typically 10% from the measured ones, but small ones can be far off, and in four salts with nearly degenerate d orbitals Fe's Mössbauer splittings were mostly 1.6 to 3 times too large."}, "notes": ["The gradients are for atoms at rest. Vzz is the tensor's principal value of largest size. A coupling is the size of eQVzz/h, for the isotope's tabulated quadrupole moment Q (Stone, IAEA, INDC(NDS)-0833, 2021).", "The gradients are those of the magnetic state, whose order, uneven filling of the orbitals or slight distortion can give a site a gradient or an asymmetry that the structure's symmetry forbids. Where it makes a site's atoms differ, the largest is given. An NQR line leaves out the hyperfine field of that order, which would split it.", "The remaining notes are on the crystal's structure and ground state.", "r²SCAN can give a metal moments that are too large, or that the real one lacks, and can choose the wrong order."], "caution": "Some of these results are doubtful; see the notes after them.", "structure": {"origin_choice": 2, "cell": {"a": 3.206, "b": 5.307, "c": 5.798}, "sites": [["Cr", "4e", 0.25, 0.0134, 0.1903], ["As", "2a", 0.25, 0.25, 0.5804], ["N", "2b", 0.25, 0.75, 0.9317]], "relaxed_in": "r²SCAN", "starting_structure": "a calculated one from the Open Quantum Materials Database"}, "values": {"sites": {"Cr": {"Vzz_1e21_V_per_m2": -1.76, "asymmetry": 0.96, "isotope": "53Cr", "quadrupole_coupling_size_MHz": 6.39, "highest_NQR_line_MHz": 3.66}, "As": {"Vzz_1e21_V_per_m2": -4.1, "asymmetry": 0.53, "Vzz_axis": "along c", "isotope": "75As", "quadrupole_coupling_size_MHz": 30.8, "highest_NQR_line_MHz": 16.1}, "N": {"Vzz_1e21_V_per_m2": -1.39, "asymmetry": 0.11, "isotope": "14N", "quadrupole_coupling_size_MHz": 0.689, "highest_NQR_line_MHz": 0.536}}}, "ground_state": {"method": "r²SCAN", "program": "dft", "energy_above_hull_meV_per_atom": 188, "magnetic_order": "antiferromagnetic"}, "notes_on_the_results": {"notes": ["By Löwdin's projections, As's p orbital along the axis of Vzz holds 1.32 electrons, and the two across it 1.24 each on average. These counts move charge from anions to cations, so they compare only between sites with like neighbours, and to about 0.03 electron. In our tests an imbalance of under 0.2 electron followed the gradient poorly.", "At Cr and N, a coarser mesh of k-points may change the gradient by up to a quarter, or by 0.04 × 10²¹ V/m² where it is small.", "Where the asymmetry is near 1, Vzz's sign and axis say little.", "The remaining notes are on the crystal's structure and ground state.", "The ground state's bands, in r²SCAN, touch or overlap only slightly, and that functional can close a real gap."]}, "run_times": {"this_property": ["r²SCAN single point with electric field gradients, 2 runs (16 atoms, spin-polarised): 26 s (462 k-points) and 36 s (936 k-points) on 16 vCPUs (AMD EPYC).", "r²SCAN single point (16 atoms, 462 k-points, spin-polarised): 31 s on 16 vCPUs (AMD EPYC).", "Together these used 25 vCPU-minutes."]}}